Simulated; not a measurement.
{"formula": "Rb2LiRhF6", "space_group": "Fm-3m", "property": "Bader charges", "method": {"name": "r²SCAN, with Bader's analysis of the density", "program": "our DFT code", "known_error": "In our tests on over 100 crystals, our DFT code's and VASP's mean charges of an element differed by 0.01 e in the median, and by about 0.3 e at most, in perchlorates, where our DFT code's match a calculation with all the electrons."}, "notes": ["A Bader charge is not an oxidation state: in a salt it's usually smaller, and in an alloy it also counts how the atoms share the space.", "Our own script averages the atoms' charges, and gives any maximum of the density on a bond between two like atoms of a non-metal or metalloid to those atoms.", "The remaining notes are on the crystal's structure and ground state.", "In our tests on compounds of Rh, Ir, Pd, Pt or Au with oxygen or a halogen, the gap in r²SCAN was typically 30 to 50% narrower than HSE06's, which may itself be too wide."], "values": {"mean_charges_e": {"Rb": 0.91, "Li": 0.93, "Rh": 1.64, "F": -0.73}, "mean_basin_volumes_Å3": {"Rb": 21.6, "Li": 3.3, "Rh": 11.6, "F": 13.4}}, "structure": {"cell": {"a": 8.216}, "sites": [["Rb", "8c", 0.25, 0.25, 0.25], ["Li", "4a", 0, 0, 0], ["Rh", "4b", 0.5, 0.5, 0.5], ["F", "24e", 0.2569, 0, 0]], "relaxed_in": "r²SCAN", "starting_structure": "a calculated one from the Materials Project"}, "ground_state": {"method": "r²SCAN", "program": "our DFT code", "energy_above_hull_meV_per_atom": 0, "magnetic_order": "none"}, "run_times": {"this_property": ["Our DFT code, r²SCAN single point with Bader charges (10 atoms, 7×7×7 k-mesh): 9 s on 4 vCPUs (Intel Xeon)."]}}